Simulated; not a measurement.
{"formula": "LaMg3P3", "space_group": "R-3", "property": "elastic stiffness", "method": {"name": "r²SCAN, from the stresses under strains of about 1% with the atoms relaxed, at 0 K", "program": "dft", "known_error": "In our tests of r²SCAN on semiconductors and insulators without moments, the bulk modulus was typically 6% from the measured one (167 crystals), and the shear modulus 4%, mostly too high (57)."}, "notes": ["The constants are the independent ones, in Voigt's notation, with x along a and y in the plane of a and b.", "The first three moduli are a polycrystal's, as Hill's means of Reuss's and Voigt's bounds, and they give the sound speeds and the Debye temperature. The hydrostatic bulk modulus is a single crystal's, in the limit of zero pressure. The minimum conductivity is Cahill's estimate of what vibrations alone would carry in the same solid fully disordered, at high temperature, and isn't the crystal's.", "An elastically stable crystal can still have unstable vibrations.", "The remaining notes are on the crystal's structure and ground state.", "The gap in r²SCAN is typically 20 to 30% too narrow, by our tests."], "caution": "The crystal's structure or ground state is in some doubt; see the notes after the results.", "values": {"bulk_modulus_GPa": 62.6, "shear_modulus_GPa": 40.4, "young_modulus_GPa": 99.8, "poisson_ratio": 0.23, "elastically_stable": true, "elastic_constants_GPa": {"C11": 116, "C12": 42.2, "C13": 37.1, "C33": 99.9, "C44": 48.2, "C14": 1.1, "C15": -5.0}, "density_g_per_cm3": 3.02, "hydrostatic_bulk_modulus_GPa": 62.3, "bulk_modulus_bounds_GPa": [62.3, 62.8], "shear_modulus_bounds_GPa": [39.7, 41.1], "universal_anisotropy_index": 0.18, "bulk_over_shear_modulus": 1.55, "young_moduli_along_x_y_z_GPa": [93.8, 93.8, 82.5], "linear_compressibilities_along_x_y_z_per_TPa": [4.8, 4.8, 6.44], "longitudinal_sound_speed_km_per_s": 6.21, "transverse_sound_speed_km_per_s": 3.66, "mean_sound_speed_km_per_s": 4.05, "debye_temperature_K": 419, "minimum_lattice_thermal_conductivity_W_per_m_K": 0.91}, "structure": {"cell": {"a": 7.425, "c": 21.057}, "sites": [["La", "6c", 0, 0, 0.167], ["Mg", "18f", 0.008, 0.3148, 0.621], ["P", "18f", 0.0047, 0.3548, 0.413]], "relaxed_in": "r²SCAN", "starting_structure": "a calculated one from the Alexandria database"}, "ground_state": {"method": "r²SCAN", "program": "dft", "energy_above_hull_meV_per_atom": 38, "magnetic_order": "none"}, "notes_on_the_results": {"notes": ["The remaining notes are on the crystal's structure and ground state.", "Another structure of this formula, one built by analogy with a form of LaZn₃P₃, in space group P6_3/mmc, lies 19 meV per atom below the crystal."]}, "run_times": {"this_property": ["r²SCAN relaxation in a fixed cell for the elastic constants, 5 runs (14 atoms, 4×4×4 k-mesh): from 9 s (2 steps) to 16 s (4 steps) on 16 vCPUs (AMD EPYC), summing to 72 s."]}}